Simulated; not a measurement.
{"step": "CH2NCH2* → CH2N* + CH2*", "face": "PtSi(011)", "about": "Part of a network of reactions for the thermal atomic layer deposition of PtSi on itself. The slab was cut from the crystal at rev-vdW-DF2's lattice (a = 5.657, b = 3.626, c = 5.967 Å), and is 8.2 Å thick, with its lowest 50% of atoms held and Si outermost. In rev-vdW-DF2 it had the lowest surface energy of 37 endings of 9 low-index faces that aren't polar, each in its smallest cell, at chemical potentials midway between those of the film's equilibria with its two neighbouring solids. In rev-vdW-DF2's tests of this slab with Cl, CO and an adatom, a finer k-mesh than the energies' moved an energy of adsorption by up to 0.02 eV (1.4%), and more held layers by 0.11 eV (9.7%), where the percentages are of those energies' mean size.", "method": "Plane-wave PAW DFT in our DFT code. rev-vdW-DF2 made the structures and vibrations, from starts that learned potentials proposed, and r²SCAN+rVV10, optB88-vdW and RPBE are single points on those structures. optB88-vdW is close kin to rev-vdW-DF2, so their agreement shows little, and RPBE has no dispersion, so it binds large fragments too weakly. A star marks what is adsorbed. Each fragment is alone in its cell on a clean face, where a film that grows is crowded and rough. Energies are electronic, with no zero-point energy unless they say so. The slab is Pt48Si48, with its lowest 48 atoms held, in a cell of 1.58 nm² by 25 Å, with a dipole correction. Its k-mesh is 2×2 shifted for structures and 2×2 shifted for energies, which are extrapolated from a Gaussian smearing of 0.2 eV. Each energy had a search for lower electronic states. rev-vdW-DF2's also tested for a magnet, and the other methods have spin only where it found one. Wavenumbers are with the slab held still, so by the reduced mass the stretch of a bond to one of its atoms is too low, by up to about half where that atom is much the lighter. Reactants and products are each at their lowest found, and apart, from runs that aren't among those timed here. Atoms count as bonded within 1.22 times the sum of their covalent radii plus 0.1 Å, and hollows of different stacking aren't told apart.", "search": "The learned potential PET-MAD began 18 scans and 40 guesses with the bonds half made, and refined the lowest, which it also tried at 24 other places. Another learned potential climbed from 32 copies of the lowest tops. DFT tried 3 of the lowest paths, and a lower one may exist. Moves between sites and conformers are taken to be faster than the step. One calculator jumped between all these structures, which is the likely cause of any warning on its trajectory's energy.", "known_errors": ["Against 15 barriers of small molecules on Ru, Rh, Ir and NiAl, derived from measurements (three are those of functionals that match molecular beams, one of them RPBE), the mean absolute error was 0.41 eV (46% of the mean size) in rev-vdW-DF2, 0.50 (55%) in r²SCAN+rVV10, 0.35 (39%) in optB88-vdW and 0.16 (18%) in RPBE. On average rev-vdW-DF2 put the 7 from the gas 0.56 eV (77%) too low, the 5 splittings on the surface 0.29 eV (31%) too low and the 3 recombinations 0.28 eV (22%) too high. In rev-vdW-DF2, 29 differences between them of over 0.2 eV (0.87 on average) were 58% off, and 86% had the right sign. So rev-vdW-DF2 missed our pass mark (0.2 eV and 25%, with differences under 50% off and 85% right in sign). RPBE met it. Trends between faces are barely tested. No measured case had a halogen, a precursor or a large ligand, or was on Mo or a silicide.", "A random 162 steps were searched again on PET-MAD alone, about three times as hard and from another seed. In rev-vdW-DF2 its top was over 0.1 eV lower (about 14% of a typical barrier) in 24, and that much higher in 11. Only 10 of the lower ones were converged saddles that lead to the products, and those were at most 0.5 eV lower.", "As a test of the program alone, VASP made r²SCAN+rVV10 single points on the same structures for 1099 steps of smaller fragments without spin. Its barriers differed from our DFT code's by a mean 0.004 eV (0.6% of their mean size), and by at most 0.03."], "outcome": "The top is a saddle that was converged on DFT's forces, with a negative curvature along its mode. DFT relaxations from its two sides gave the structures before and after it. Those could stop at 0.05 eV/Å, so either may be a shelf and no true minimum.", "top_above_the_reactants_eV": {"rev-vdW-DF2": 0.94, "r²SCAN+rVV10": 0.96, "optB88-vdW": 0.87, "RPBE": 0.88, "range": "0.09 eV, 10% of their mean size (0.09 eV without RPBE)"}, "reaction_energy_eV": {"rev-vdW-DF2": 0.06, "r²SCAN+rVV10": -0.04, "optB88-vdW": 0.01, "RPBE": 0.04, "range": "0.10 eV, of values near zero (0.10 eV without RPBE)", "signs": "differ"}, "rates": {"about": "By transition-state theory, at kT/h over the highest in free energy of the top and the two sides, with no tunnelling, diffusion or count of equivalent paths. Where two fragments meet, a constant is per site, and is to be multiplied by both coverages. The adsorbate's atoms vibrate harmonically on a rigid slab, with imaginary modes and those under 50 cm⁻¹ raised to that, which understates the entropy of what is loosely bound.", "°C": [200, 300, 400], "forward": {"rev-vdW-DF2_zero_point_change_to_the_top_eV": -0.12, "rev-vdW-DF2_prefactor_over_the_top_at_300_°C_per_s": "1.6e+13", "log10_rate_constant_per_s": {"rev-vdW-DF2": [4.4, 6.0, 7.2], "r²SCAN+rVV10": [4.2, 5.8, 7.0], "optB88-vdW": [5.1, 6.6, 7.7], "RPBE": [5.0, 6.5, 7.6], "range": [0.9, 0.8, 0.7], "range_without_RPBE": [0.9, 0.8, 0.7]}}, "backward": {"rev-vdW-DF2_zero_point_change_to_the_top_eV": -0.02, "rev-vdW-DF2_prefactor_over_the_top_at_300_°C_per_s": "2.8e+12", "log10_rate_constant_per_s": {"rev-vdW-DF2": [3.3, 4.9, 6.1], "r²SCAN+rVV10": [2.0, 3.9, 5.2], "optB88-vdW": [3.5, 5.1, 6.2], "RPBE": [3.7, 5.2, 6.3], "range": [1.7, 1.3, 1.1], "range_without_RPBE": [1.5, 1.2, 1.0]}}}, "in_rev-vdW-DF2": {"apart": {"CH2NCH2*": "N to 1 Si; C to 1 Si", "CH2*": "C to 1 Pt and 1 Si", "CH2N*": "N to 1 Si"}, "along_the_path": {"before": {"eV_against_the_top_on_the_structures_mesh": -0.91, "parting_C1–N4_Å": 1.51, "bonded": "C to 1 Si; N to 1 Si"}, "top": {"eV_against_the_top_on_the_structures_mesh": 0.0, "parting_C1–N4_Å": 2.25, "bonded": "C to 1 Si; N to 1 Si"}, "after": {"eV_against_the_top_on_the_structures_mesh": -0.54, "parting_C1–N4_Å": 3.65, "bonded": "C to 1 Si; N to 1 Si"}}, "at_the_top": {"bonds_to_the_slab_Å": {"C1–Si(s)": [1.84], "N4–Si(s)": [1.79]}, "own_bonds_Å": {"C1–H2": 1.1, "C1–H3": 1.09, "N4–C5": 1.28, "C5–H6": 1.1, "C5–H7": 1.1}, "bader_charge_e": -1.19, "bader_charges_e": {"C1": -0.71, "H2": 0.06, "H3": 0.07, "N4": -1.41, "C5": 0.67, "H6": 0.07, "H7": 0.06}, "work_function_eV": {"clean": 5.07, "with_it": 4.46}, "largest_move_of_a_slab_atom_Å": 0.16, "wavenumbers_cm-1": "299i 66 120 161 268 283 424 517 557 602 723 846 986 1131 1327 1420 1583 2939 3008 3032 3118", "structure_Å": "C1 0.00 0.00 1.71; H2 0.34 -0.71 2.47; H3 -0.54 0.87 2.10; N4 1.84 1.30 1.58; C5 2.67 1.24 2.54; H6 3.73 1.54 2.42; H7 2.36 0.88 3.53; Si(s) -0.26 -0.55 -0.03; Si(s) 2.04 1.87 -0.10"}}, "run_times": ["a search for a fragment's poses with the learned potential PET-MAD (103 atoms): 703 s on 16 vCPUs (Intel Xeon).", "a search for a step's saddles with the learned potential PET-MAD (103 atoms): 998 s on 16 vCPUs (AMD EPYC).", "rev-vdW-DF2 search for a saddle and its ends in our DFT code, with the learned potential PET-MAD choosing the steps, 2 runs (103 atoms): 979 to 1,192 s each on 16 vCPUs (AMD EPYC).", "rev-vdW-DF2 relaxation of a slab in our DFT code (96 atoms): 43 s on 16 vCPUs (AMD EPYC).", "rev-vdW-DF2 single point on a slab in our DFT code, with a search for lower electronic states, 3 runs (96 to 103 atoms): 25 to 474 s each on 16 vCPUs (AMD EPYC, Intel Xeon).", "r²SCAN+rVV10 single point on a slab in our DFT code, with a search for lower electronic states, 2 runs (96 to 103 atoms): 137 to 165 s each on 16 vCPUs (AMD EPYC).", "optB88-vdW single point on a slab in our DFT code, with a search for lower electronic states, 2 runs (96 to 103 atoms): 42 to 58 s each on 16 vCPUs (AMD EPYC).", "RPBE single point on a slab in our DFT code, with a search for lower electronic states, 2 runs (96 to 103 atoms): 25 to 59 s each on 16 vCPUs (AMD EPYC).", "searches for saddles and their ends with a learned potential, and not DFT (103 atoms): 8 s on one shared H100.", "rev-vdW-DF2 force constants of an adsorbate by finite differences in our DFT code, 2 runs (103 atoms): 509 to 976 s each on 16 vCPUs (AMD EPYC, Intel Xeon)."]}